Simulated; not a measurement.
{"formula": "BaMg11Pd", "space_group": "C2/m", "property": "optical response and colour of a metal", "method": {"name": "r²SCAN", "program": "dft", "known_error": "In our tests on 21 metals, its reflectance near 633 nm missed the measured one by 4 percentage points in the median, but by 19 to 28 in copper, TiN and AuAl₂, and in an earlier test by 38 in VN."}, "notes": ["The spectrum is that of independent particles, without local fields or spin–orbit coupling. The free electrons' damping isn't calculated, but taken as 0.1 eV. The transitions between bands are smeared by 0.1 eV, and their lifetimes, which would smooth peaks and dips, are left out.", "A reflectance is a flat surface's at normal incidence, and the colour is that of its mirror reflection in daylight. They and ε are means over polarisations. The film is free-standing and has that mean ε, and the sunlight is AM1.5G. The sphere is far smaller than the wavelength, and a value for a range is a mean over photon energy.", "The lowest plasmon is taken as the first energy at which ε₁ rises through zero with an ε₂ under 2, or under 5 if that zero is sharp. The strongest peak of energy loss can lie far higher. Over 8 eV ε₁ often grazes zero, so the plasmon can be many eV wide, and another zero could have counted. Its energy hasn't been tested against measurement."], "values": {"unscreened_plasma_energy_of_free_electrons_eV": 4.29, "least_unscreened_plasma_energy_over_polarisations_eV": 3.96, "polarisation_of_plasmon_and_onset": "in the direction in which the crystal conducts best", "lowest_plasmon_eV": 10.22, "interband_onset_eV": null, "reflectance_percent": {"450 nm": 75, "550 nm": 77, "633 nm": 78, "650 nm": 78}, "permittivity_at_633_nm": {"ε1": -19, "ε2": 15}, "interband_ε2": {"0.5 eV": 126, "0.75 eV": 70, "1 eV": 37, "1.25 eV": 32, "1.5 eV": 29, "2 eV": 14, "3 eV": 5.7, "5 eV": 1.6}, "plasmonic_quality_−ε1/ε2_at_633_nm": 1.3, "colour_CIELAB": {"L*": 90, "a*": 0, "b*": 1, "C*": 1}, "sunlight_absorbed_by_an_opaque_piece_percent": 22, "daylight_through_a_10_nm_film_percent": 27, "width_of_hyperbolic_range_eV": 0.0, "absorption_of_a_small_sphere_in_water_um2_per_um3": {"400 to 700 nm": 15, "700 to 1350 nm": 3.0}, "mean_interband_ε2_from_800_to_2500_nm": 52}, "structure": {"cell": {"a": 5.722, "b": 14.722, "c": 7.812, "beta": 108.76}, "sites": [["Ba", "2a", 0, 0, 0], ["Mg", "2c", 0, 0, 0.5], ["Mg", "4e", 0.25, 0.25, 0], ["Mg", "8j", 0.0972, 0.3935, 0.2356], ["Mg", "8j", 0.1786, 0.1734, 0.3627], ["Pd", "2d", 0, 0.5, 0.5]], "relaxed_in": "r²SCAN", "starting_structure": "a calculated one from the Alexandria database"}, "ground_state": {"method": "r²SCAN", "program": "dft", "energy_above_hull_meV_per_atom": 34, "magnetic_order": "none"}, "notes_on_the_results": {"notes": ["The free electrons' plasma energy is 4.29 eV (4.8 at 16° from a, 4.1 at 34° from c and 4.0 along b). The plasmon is given for light polarised in the direction in which the crystal conducts best. With the transitions between bands, the lowest plasmon lies at 10.22 eV, where that polarisation's ε₁ rises through zero and ε₂, with the free electrons' part, is 0.31.", "For light polarised in the direction in which the crystal conducts best, the ε₂ of the transitions between bands is already over 1 at 0.3 eV, the lowest energy that is looked at, so no onset is given. A clear window, in which it stays under 1 just above the plasmon, is looked for only where the plasmon lies under 5 eV.", "At 633 nm, depending on the polarisation, the reflectance runs from 76 to 80%, a contrast of 4 points.", "The absorption of a small sphere of it in water has no strong, clear peak between 0.5 and 5 eV, but rises to 322 μm² per μm³ by 5 eV. The sphere's plasmon needs ε₁ near −3.5 and a small ε₂."]}, "run_times": {"this_property": ["r²SCAN single point with independent-particle optics (13 atoms, 240 k-points, 169 bands, k·p interpolation between the k-points): 84 s on 16 vCPUs (AMD EPYC)."]}}